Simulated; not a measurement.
{"formula": "TiNbPdAl", "space_group": "P4mm", "property": "electric field gradients and quadrupole couplings", "method": {"name": "r²SCAN", "program": "our DFT code", "known_error": "In our tests on 74 crystals, none a known magnet or with a U, 83 quadrupole couplings lay typically 10% from the measured ones, but small ones can be far off, and in four salts with nearly degenerate d orbitals Fe's Mössbauer splittings were mostly 1.6 to 3 times too large."}, "notes": ["The gradients are for atoms at rest. Vzz is the tensor's principal value of largest size. A coupling is the size of eQVzz/h, for the isotope's tabulated quadrupole moment Q (Stone, IAEA, INDC(NDS)-0833, 2021).", "The gradient at Pd is what is left of large parts that cancel. In our repeats of gradients over 0.3 × 10²¹ V/m² that passed our other checks, our DFT code's and VASP's sizes differed by over a quarter at 3 of 36 sites of Pd and 12 of 55 of Pt.", "The gradients are those of the magnetic state, whose order, uneven filling of the orbitals or slight distortion can give a site a gradient or an asymmetry that the structure's symmetry forbids. Where it makes a site's atoms differ, the largest is given. An NQR line leaves out the hyperfine field of that order, which would split it."], "caution": "Some of these results are doubtful; see the notes after them.", "structure": {"cell": {"a": 2.865, "c": 7.817}, "sites": [["Ti", "1a", 0, 0, 0], ["Nb", "1b", 0.5, 0.5, 0.2849], ["Pd", "1b", 0.5, 0.5, 0.7503], ["Al", "1a", 0, 0, 0.5417]], "relaxed_in": "r²SCAN", "starting_structure": "a calculated one from the Alexandria database"}, "values": {"sites": {"Ti": {"Vzz_1e21_V_per_m2": -1.75, "asymmetry": 0.66, "isotope": "49Ti", "quadrupole_coupling_size_MHz": 10.4, "highest_NQR_line_MHz": 2.14}, "Nb": {"Vzz_1e21_V_per_m2": 1.61, "asymmetry": 0.3, "isotope": "93Nb", "quadrupole_coupling_size_MHz": 12.5, "highest_NQR_line_MHz": 2.07}, "Pd": {"Vzz_1e21_V_per_m2": 2.99, "asymmetry": 0.5, "isotope": "105Pd", "quadrupole_coupling_size_MHz": 47.8, "highest_NQR_line_MHz": 13.7}, "Al": {"Vzz_1e21_V_per_m2": -0.79, "asymmetry": 0.19, "Vzz_axis": "along c", "isotope": "27Al", "quadrupole_coupling_size_MHz": 2.82, "highest_NQR_line_MHz": 0.839}}}, "ground_state": {"method": "r²SCAN", "program": "our DFT code", "energy_above_hull_meV_per_atom": 60, "magnetic_order": "antiferromagnetic", "kind_of_order_is_decided_in_this_method": false}, "notes_on_the_results": {"notes": ["By Löwdin's projections, Al's p orbital along the axis of Vzz holds 0.87 electrons, and the two across it 0.75 each on average. These counts move charge from anions to cations, so they compare only between sites with like neighbours, and to about 0.03 electron. In our tests an imbalance of under 0.2 electron followed the gradient poorly.", "At Ti, Nb and Pd, a coarser mesh of k-points may change the gradient by up to a quarter, or by 0.04 × 10²¹ V/m² where it is small.", "The remaining notes are on the crystal's structure and ground state.", "The magnetic order is undecided, since the lowest states are too close to rank with confidence. DFT often gives a metal weak moments that the real one lacks, so this one's may not be real.", "In its magnetic order, a distortion strains the crystal by up to 0.6%, which is averaged out in the structure that is given."]}, "run_times": {"this_property": ["Our DFT code, r²SCAN single point with electric field gradients, 2 runs (8 atoms, spin-polarised): 90 s (1,440 k-points) and 4.0 min (2,940 k-points) on 16 vCPUs (AMD EPYC).", "Our DFT code, r²SCAN single point (8 atoms, 700 k-points, spin-polarised): 50 s on 16 vCPUs (AMD EPYC).", "Together these used 1.7 vCPU-hours."]}}